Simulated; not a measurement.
{"formula": "Cu2CoSnS4", "space_group": "I-42m", "property": "cell", "units": {"volume": "Å³ per atom", "a": "Å", "c": "Å"}, "notes": ["The measured volume is a single paper's, mostly at room temperature, and other papers' can differ from it by 1 or 2%.", "A calculated cell leaves out zero-point and thermal expansion, unless its method names them.", "The starting structure is a measured one from the Crystallography Open Database, with 8 atoms in the primitive cell.", "The ground states with a U are in PBE+U (U = 3.32 eV on Co).", "Each ground state has the lowest of a few collinear magnetic orders, which needn't be the real crystal's.", "A method without structure_from relaxed the crystal itself. Its time sums all of its runs on this crystal, with any search of magnetic orders. A method with structure_from starts from that ground state, whose runs its time leaves out, and so does one with relaxed_again_from, which then relaxes the crystal by its own method. Runs on elements and free atoms, which many crystals share, are mostly left out too. Machines differ, so like runs' times can differ severalfold. K-points are counted before symmetry."], "notes_on_several_methods": [{"methods": ["LDA", "AM05", "BLYP", "PBEsol", "optB86b-vdW", "optB88-vdW", "PBE+D3", "rev-vdW-DF2", "rVV10", "vdW-DF-cx", "vdW-DF2", "vdW-DF3-opt2"], "note": "The ground state's runs didn't search the filling of the open d or f shell, so a state of lower energy, perhaps with a gap, may have been missed."}], "calculated": {"the local density approximation": [{"method": "LDA", "program": "our DFT code", "values": {"volume": 17.92, "a": 5.262, "c": 10.353}, "magnetic_order": "antiferromagnetic", "vCPU_hours": 1.7, "longest_run": "Our DFT code, LDA single point (16 atoms, 294 k-points, spin-polarised): 71 s on 4 vCPUs (Intel Xeon)"}], "GGAs": [{"method": "AM05", "program": "VASP 6.6.1", "values": {"volume": 18.69, "a": 5.324, "c": 10.553}, "magnetic_order": "antiferromagnetic"}, {"method": "BLYP", "program": "our DFT code", "values": {"volume": 21.04, "a": 5.533, "c": 10.999}, "magnetic_order": "antiferromagnetic", "vCPU_hours": 1.1, "longest_run": "Our DFT code, BLYP single point with band energies (16 atoms, 300 k-points, bands at 183 k-points, spin-polarised): 81 s on 16 vCPUs (AMD EPYC)"}, {"method": "PBE", "program": "VASP 6.6.1", "values": {"volume": 19.68, "a": 5.416, "c": 10.737}, "magnetic_order": "antiferromagnetic"}, {"method": "PBE", "program": "our DFT code", "values": {"volume": 19.65, "a": 5.414, "c": 10.729}, "magnetic_order": "antiferromagnetic", "vCPU_hours": 1.3, "longest_run": "Our DFT code, PBE single point (16 atoms, 100 k-points, spin-polarised, light settings): 50 s on 4 vCPUs (Intel Xeon)"}, {"method": "PBEsol", "program": "our DFT code", "values": {"volume": 18.58, "a": 5.325, "c": 10.482}, "magnetic_order": "antiferromagnetic", "vCPU_hours": 1.5, "longest_run": "Our DFT code, PBEsol single point with band energies (16 atoms, 300 k-points, bands at 238 k-points, spin-polarised): 94 s on 16 vCPUs (Intel Xeon)"}, {"method": "PBEsol", "program": "VASP 6.6.1", "values": {"volume": 18.61, "a": 5.327, "c": 10.494}, "magnetic_order": "antiferromagnetic"}, {"method": "revPBE", "program": "our DFT code", "values": {"volume": 20.22, "a": 5.46, "c": 10.855}, "magnetic_order": "antiferromagnetic", "vCPU_hours": 1.5, "longest_run": "Our DFT code, revPBE single point with band energies (16 atoms, 300 k-points, bands at 141 k-points, spin-polarised): 2.8 min on 16 vCPUs (Intel Xeon)"}, {"method": "RPBE", "program": "our DFT code", "values": {"volume": 20.51, "a": 5.487, "c": 10.901}, "magnetic_order": "antiferromagnetic", "vCPU_hours": 0.95, "longest_run": "Our DFT code, RPBE relaxation (8 atoms, 245 k-points, spin-polarised, 6 steps): 52 s on 4 vCPUs (Intel Xeon)"}], "GGAs with dispersion forces": [{"method": "BEEF-vdW", "program": "VASP 6.6.1", "values": {"volume": 20.23, "a": 5.456, "c": 10.871}, "magnetic_order": "antiferromagnetic"}, {"method": "optB86b-vdW", "program": "VASP 6.6.1", "values": {"volume": 19.23, "a": 5.381, "c": 10.627}, "magnetic_order": "antiferromagnetic"}, {"method": "optB88-vdW", "program": "VASP 6.6.1", "values": {"volume": 19.67, "a": 5.418, "c": 10.722}, "magnetic_order": "antiferromagnetic"}, {"method": "PBE+D3", "program": "our DFT code", "caution": "Some of these results are doubtful; see the notes after them.", "values": {"volume": 18.86, "a": 5.345, "c": 10.562}, "magnetic_order": "antiferromagnetic", "vCPU_hours": 1.2, "longest_run": "Our DFT code, PBE+D3 single point (16 atoms, 128 k-points, spin-polarised, light settings): 68 s on 4 vCPUs (Intel Xeon)", "notes_on_the_results": {"notes": ["D3's coefficients change steeply with this crystal's size, which may have given it a false cell, energy, modulus or magnetic order."]}}, {"method": "rev-vdW-DF2", "program": "VASP 6.6.1", "values": {"volume": 19.31, "a": 5.389, "c": 10.641}, "magnetic_order": "antiferromagnetic"}, {"method": "revPBE+D3", "program": "our DFT code", "caution": "Some of these results are doubtful; see the notes after them.", "values": {"volume": 18.57, "a": 5.317, "c": 10.507}, "magnetic_order": "antiferromagnetic", "vCPU_hours": 1.3, "longest_run": "Our DFT code, revPBE+D3 single point with band energies (16 atoms, 300 k-points, bands at 142 k-points, spin-polarised): 59 s on 16 vCPUs (AMD EPYC)", "notes_on_the_results": {"notes": ["D3's coefficients change steeply with this crystal's size, which may have given it a false cell, energy, modulus or magnetic order."]}}, {"method": "rVV10", "program": "VASP 6.6.1", "values": {"volume": 19.99, "a": 5.448, "c": 10.777}, "magnetic_order": "antiferromagnetic"}, {"method": "vdW-DF-cx", "program": "VASP 6.6.1", "values": {"volume": 18.9, "a": 5.352, "c": 10.557}, "magnetic_order": "antiferromagnetic"}, {"method": "vdW-DF2", "program": "VASP 6.6.1", "values": {"volume": 21.67, "a": 5.586, "c": 11.112}, "magnetic_order": "antiferromagnetic"}, {"method": "vdW-DF3-opt2", "program": "VASP 6.6.1", "values": {"volume": 19.2, "a": 5.379, "c": 10.617}, "magnetic_order": "antiferromagnetic"}], "meta-GGAs": [{"method": "LAK", "program": "VASP 6.6.1", "values": {"volume": 20.53, "a": 5.476, "c": 10.953}, "magnetic_order": "antiferromagnetic"}, {"method": "MS2", "program": "VASP 6.6.1", "values": {"volume": 19.6, "a": 5.406, "c": 10.734}, "magnetic_order": "antiferromagnetic"}, {"method": "OFR2", "program": "VASP 6.6.1", "values": {"volume": 18.97, "a": 5.348, "c": 10.614}, "magnetic_order": "antiferromagnetic"}, {"method": "r²SCAN", "program": "our DFT code", "values": {"volume": 19.39, "a": 5.382, "c": 10.712}, "magnetic_order": "antiferromagnetic", "vCPU_hours": 0.76, "longest_run": "Our DFT code, r²SCAN single point with band energies (16 atoms, 128 k-points, bands at 143 k-points, spin-polarised): 54 s on 16 vCPUs (AMD EPYC)"}, {"method": "r²SCAN", "program": "VASP 6.6.1", "values": {"volume": 19.36, "a": 5.376, "c": 10.718}, "magnetic_order": "antiferromagnetic"}, {"method": "r²SCAN", "program": "ABINIT 10.8.3", "values": {"volume": 19.44, "a": 5.388, "c": 10.71}, "magnetic_order": "antiferromagnetic"}, {"method": "r²SCAN+D3", "program": "our DFT code", "values": {"volume": 19.02, "a": 5.345, "c": 10.652}, "magnetic_order": "antiferromagnetic", "vCPU_hours": 0.72, "longest_run": "Our DFT code, r²SCAN+D3 single point with band energies (16 atoms, 144 k-points, bands at 143 k-points, spin-polarised): 47 s on 16 vCPUs (AMD EPYC)"}, {"method": "r²SCAN+D4", "program": "our DFT code", "values": {"volume": 19.11, "a": 5.353, "c": 10.671}, "magnetic_order": "antiferromagnetic", "vCPU_hours": 1.0, "longest_run": "Our DFT code, r²SCAN+D4 single point with band energies (16 atoms, 144 k-points, bands at 143 k-points, spin-polarised): 90 s on 16 vCPUs (Intel Xeon)"}, {"method": "r²SCAN+rVV10", "program": "our DFT code", "values": {"volume": 19.1, "a": 5.353, "c": 10.665}, "magnetic_order": "antiferromagnetic", "vCPU_hours": 1.1, "longest_run": "Our DFT code, r²SCAN+rVV10 single point with band energies (16 atoms, 144 k-points, bands at 41 k-points, spin-polarised): 67 s on 16 vCPUs (Intel Xeon)"}], "functionals with a Hubbard U": [{"method": "PBE+U", "program": "our DFT code", "values": {"volume": 20.15, "a": 5.449, "c": 10.856}, "magnetic_order": "antiferromagnetic", "vCPU_hours": 1.3, "longest_run": "Our DFT code, PBE+U single point with band energies (16 atoms, 300 k-points, bands at 142 k-points, spin-polarised): 2.0 min on 16 vCPUs (Intel Xeon)"}], "hybrid functionals": [{"method": "B3LYP", "program": "our DFT code", "values": {"volume": 20.92, "a": 5.499, "c": 11.071}, "magnetic_order": "antiferromagnetic", "vCPU_hours": 5.2, "longest_run": "Our DFT code, B3LYP single point (16 atoms, 32 k-points, spin-polarised): 4.3 min on 16 vCPUs (Intel Xeon)"}, {"method": "HSE06", "program": "our DFT code", "values": {"volume": 19.97, "a": 5.418, "c": 10.884}, "magnetic_order": "antiferromagnetic", "vCPU_hours": 4.2, "longest_run": "Our DFT code, HSE06 single point (16 atoms, 32 k-points, spin-polarised): 3.6 min on 16 vCPUs (AMD EPYC)"}, {"method": "HSE06+D3", "program": "our DFT code", "caution": "Some of these results are doubtful; see the notes after them.", "values": {"volume": 19.1, "a": 5.344, "c": 10.703}, "magnetic_order": "antiferromagnetic", "vCPU_hours": 5.1, "longest_run": "Our DFT code, HSE06+D3 single point (16 atoms, 32 k-points, spin-polarised): 4.0 min on 16 vCPUs (AMD EPYC)", "notes_on_the_results": {"notes": ["D3's coefficients change steeply with this crystal's size, which may have given it a false cell, energy, modulus or magnetic order."]}}, {"method": "HSEsol", "program": "our DFT code", "values": {"volume": 19.19, "a": 5.352, "c": 10.718}, "magnetic_order": "antiferromagnetic", "vCPU_hours": 14, "longest_run": "Our DFT code, HSEsol relaxation (16 atoms, 32 k-points, spin-polarised, 4 steps): 27 min on 16 vCPUs (Intel Xeon)"}, {"method": "PBE0", "program": "our DFT code", "values": {"volume": 19.93, "a": 5.415, "c": 10.875}, "magnetic_order": "antiferromagnetic", "vCPU_hours": 5.4, "longest_run": "Our DFT code, PBE0 single point (16 atoms, 32 k-points, spin-polarised): 4.6 min on 16 vCPUs (AMD EPYC)"}, {"method": "r²SCAN0", "program": "our DFT code", "values": {"volume": 19.77, "a": 5.403, "c": 10.835}, "magnetic_order": "antiferromagnetic", "vCPU_hours": 6.1, "longest_run": "Our DFT code, r²SCAN0 relaxation (16 atoms, 32 k-points, spin-polarised, 5 steps): 6.1 min on 16 vCPUs (Intel Xeon)"}, {"method": "r²SCANh", "program": "our DFT code", "values": {"volume": 19.53, "a": 5.385, "c": 10.777}, "magnetic_order": "antiferromagnetic", "vCPU_hours": 5.1, "longest_run": "Our DFT code, r²SCANh single point with band energies (16 atoms, 24 k-points, bands at 7 k-points, spin-polarised): 5.5 min on 16 vCPUs (Intel Xeon)"}]}, "without_a_value": [{"methods": ["SCAN in VASP"], "why": "Our set-up doesn't run it."}, {"methods": ["revTPSS in VASP"], "why": "Our set-up doesn't run it."}, {"methods": ["r²SCAN-L in VASP"], "why": "Our set-up doesn't run it."}]}